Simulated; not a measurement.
{"formula": "BaLa2ZnO5", "space_group": "I4/mcm", "property": "point defect", "of": {"defect": "Y on Ba's site"}, "method": {"name": "DD-RSH-CAM supercell at one k-point, with the atoms held where r²SCAN left them after a search in PBEsol, and corrected for its size", "program": "VASP 6.6.1, with our DFT code for the band gap and the permittivities, and pydefect 0.10.1 for the correction", "known_error": "Seventeen donors' levels were 0.19 eV from measured ones on average, but the six deeper than 0.1 eV were 0.4 off and the worst 1.7."}, "notes": ["Charges from +1 to −1 were calculated, in a supercell of 72 atoms whose images lie 9.8 Å apart. There, at one mean-value k-point, away from Γ, VASP relaxed eleven defect structures with PBEsol, and then, with r²SCAN, the best at each charge that the defect held. A relaxation stops, often at its first step in the second functional, once it is predicted to gain under 4 meV more in the first or 8 meV in the second, and that gain is counted. One that runs out of steps may have up to 50 meV left. The size correction (after Kumagai and Oba) uses a static permittivity of 25 to 34 by axis.", "VASP then ran DD-RSH-CAM on four of the defect's structures and on the perfect cell, with the atoms held. Those are the states that were stable in r²SCAN or might become so, and the hybrid hasn't tested any other charge. The valence-band top is the perfect cell's highest level, moved by r²SCAN's step from its k-point to the true top, and the gap of 5.8 eV is DD-RSH-CAM's by our DFT code. DD-RSH-CAM's share of exact exchange falls from 100% at short range to 22% at long range, which is the inverse of the crystal's electronic permittivity, and is half way between at 0.3 Å.", "This Y has its usual valence at a charge of +1, so at −1 the last electrons may be trapped on the host's atoms beside it. Only the nearest neighbours are listed, so longer bonds may be left out.", "In our tests on nine oxides of Zn, Cd or main-group metals, DD-RSH-CAM's gap was always wider than the measured one, by 0.7 eV on average. So this gap may be too wide, and levels may lie nearer one edge or both than is given.", "The remaining notes are on the crystal's structure and ground state.", "The gap in r²SCAN is typically 20 to 30% too narrow, by our tests."], "caution": "Some of these results are doubtful; see the notes after them.", "structure": {"cell": {"a": 6.905, "c": 11.588}, "sites": [["Ba", "4a", 0, 0, 0.25], ["La", "8h", 0.1747, 0.6747, 0], ["Zn", "4b", 0, 0.5, 0.25], ["O", "4c", 0, 0, 0], ["O", "16l", 0.1452, 0.6452, 0.3661]], "relaxed_in": "r²SCAN", "starting_structure": "a measured one from the Crystallography Open Database"}, "values": {"host_band_gap_eV": 5.79, "stable_charges": null, "transition_levels": [{"charges": "+1/-1", "above_valence_band_eV": null, "below_conduction_band_eV": null}]}, "ground_state": {"method": "r²SCAN", "program": "our DFT code", "energy_above_hull_meV_per_atom": 0, "magnetic_order": "none"}, "notes_on_the_results": {"notes": ["The study in r²SCAN has these doubts. At a charge of 0 the electron settles on La, whose empty 4f levels r²SCAN puts too low, so that charge's energy and levels aren't settled. Whether a charge more negative than 0 is stable isn't known, since that turns on an energy that this method can't give. The hybrid ran only on its structures, so a level beside a charge of 0 isn't settled here either.", "As the Fermi level rises through the gap, the defect's charge seems to go from +1 to −1. (+1/−1) isn't settled, and came out 5.47 eV above the valence-band top and 0.32 eV below the conduction-band bottom. It takes more than one electron at once (negative U), and there the charge 0 lies 0.31 eV higher.", "Counting from the valence-band top, the study from r²SCAN's energies, in HSE06's gap of 4.7 eV, has (+1/0) at 4.44 eV; (0/−1) at 4.58 eV. That puts (+1/0) 0.21 eV and (0/−1) 0.07 eV below HSE06's conduction-band bottom. That study's energy at a charge of 0 isn't plain r²SCAN's, whose self-interaction tends to spread a carrier. The trapped electron's energy is taken from its orbital, as calculated in the same structure without that carrier. Not all of that study's levels are settled.", "At a charge of +1, it has 5 O at 2.32 Å and 4 Zn at 3.44 Å, where Ba had 10 O at 2.90 to 2.97 Å and 4 Zn at 3.45 Å (of which 5 O are now 3.31 to 3.43 Å away), and lies 0.5 Å off the site. At a charge of −1, it has 5 O at 2.31 to 2.99 Å and 3 Zn at 3.04 to 3.39 Å, where Ba had 10 O at 2.90 to 2.97 Å and 4 Zn at 3.45 Å (of which 1 Zn is now 4.02 Å away and 5 O are now 3.22 to 4.02 Å away), and lies 0.6 Å off the site.", "Much of the conduction-band bottom lies on La, whose 4f levels r²SCAN misplaces, so the defect's levels are less sure than usual. At a charge of −1 the extra electrons spread widely from each of the search's usual starting structures that settled in PBEsol, whose conduction band lies too low. So four distorted starting structures were relaxed again at a k-point where that band lies 0.55 eV higher. The lowest structure that kept those electrons localised was relaxed in r²SCAN at the usual k-point, and kept them there too."]}, "run_times": {"this_property": ["Our DFT code, r²SCAN DFPT permittivity and Born charges with their ground state (18 atoms, 32 k-points, further k-points of its own for the field's response): 14 s on 16 vCPUs (AMD EPYC).", "Our DFT code, RPA@r²SCAN dielectric matrix at one q-point with its ground state (18 atoms, 4 k-points, 1,152 empty bands, 150 eV screening cutoff): 39 s on 16 vCPUs (AMD EPYC).", "Our DFT code, DD-RSH-CAM single point (18 atoms, 16 k-points): 34 s on 16 vCPUs (AMD EPYC).", "Our DFT code, DD-RSH-CAM's screened stand-in single point with band energies (18 atoms, 16 k-points, bands at 1 k-point): 50 s on 16 vCPUs (AMD EPYC).", "Our DFT code, r²SCAN single point (18 atoms, 32 k-points): 10 s on 4 vCPUs (AMD EPYC).", "Our DFT code, HSE06 single point with band energies (18 atoms, 16 k-points, bands at 1 k-point): 37 s on 16 vCPUs (AMD EPYC).", "Our DFT code, r²SCAN single point with band energies (18 atoms, 75 k-points, bands at 4 k-points): 11 s on 4 vCPUs (AMD EPYC).", "Our DFT code, r²SCAN DFPT Γ-point phonons, permittivity and Born charges with their ground state (18 atoms, 32 k-points, further k-points of its own for the field's response): 23 s on 16 vCPUs (AMD EPYC).", "pydefect, finite-size charge corrections, 20 runs: 2 to 3 s each on 4 vCPUs, summing to 49 s.", "Its runs, timed or not, include those on the perfect crystal, and the semilocal search for the defect's structures."]}}